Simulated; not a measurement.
{"formula": "CaSc2MoO6", "space_group": "P1", "property": "Bader charges", "method": {"name": "r²SCAN+U (U = 2.7 eV on Mo), with Bader's analysis of the density", "program": "our DFT code", "known_error": "In our tests on over 100 crystals, our DFT code's and VASP's mean charges of an element differed by 0.01 e in the median, and by about 0.3 e at most, in perchlorates, where our DFT code's match a calculation with all the electrons."}, "notes": ["A Bader charge is not an oxidation state: in a salt it's usually smaller, and in an alloy it also counts how the atoms share the space.", "Our own script averages the atoms' charges, and gives any maximum of the density on a bond between two like atoms of a non-metal or metalloid to those atoms.", "The remaining notes are on the crystal's structure and ground state.", "The gap in r²SCAN+U may be too narrow, but a U on Mo or W can also open a gap in a crystal that is really a metal.", "r²SCAN+U can choose the wrong magnetic order, or give one to a crystal that really has none."], "values": {"mean_charges_e": {"Ca": 1.58, "Sc": 2.09, "Mo": 2.32, "O": -1.35}, "mean_basin_volumes_Å3": {"Ca": 11.6, "Sc": 8.6, "Mo": 11.2, "O": 13.8}}, "structure": {"cell": {"a": 5.402, "b": 5.411, "c": 5.706, "alpha": 90.46, "beta": 117.46, "gamma": 119.41}, "sites": [["Ca", "1a", 0, 0, 0], ["Sc", "1a", 0.5546, 0.2761, 0.827], ["Sc", "1a", 0.5669, 0.7886, 0.3512], ["Mo", "1a", 0.9635, 0.4772, 0.444], ["O", "1a", 0.0735, 0.4322, 0.1578], ["O", "1a", 0.0816, 0.2066, 0.6329], ["O", "1a", 0.4554, 0.8895, 0.6401], ["O", "1a", 0.5085, 0.0829, 0.1515], ["O", "1a", 0.7372, 0.6491, 0.1602], ["O", "1a", 0.7655, 0.5666, 0.6336]], "relaxed_in": "r²SCAN+U (U = 2.7 eV on Mo)", "starting_structure": "a calculated one from the Alexandria database"}, "ground_state": {"method": "r²SCAN+U", "program": "our DFT code", "energy_above_hull_meV_per_atom": 74, "magnetic_order": "antiferromagnetic"}, "run_times": {"this_property": ["Our DFT code, r²SCAN+U single point with Bader charges (20 atoms, 196 k-points, spin-polarised): 92 s on 16 vCPUs (AMD EPYC)."]}}